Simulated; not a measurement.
{"series": "W adatoms on W(110), with a solute in a quarter of its top layer", "what_changes": "the solute", "about": "These values are gathered from the members' own records, and the series may have further members that aren't given here. A pair of members is compared in the methods that have both. The methods disagree on it if two put it in opposite orders, each by more than any stated margin, and it's otherwise too close to tell if one is within that margin. Signs are counted likewise. A percentage is null where the mean size is within the margin. Agreement between methods doesn't show that they're right.", "quantities": [{"quantity": "barrier for hopping, in the easiest direction, in eV", "methods_and_checks": [{"for": ["none"], "about": "Plane-wave PAW in the DFT code. Sites and paths were searched on a learned potential that was corrected to each member's first method, and were converged in every semilocal one, while any hybrid's values are single points. A barrier for hopping is the highest saddle on the lowest route that was found from the adatom's lowest site to a copy of it, less that site's energy. On flat faces, mostly of metals, r²SCAN+rVV10's barriers have a median error of 26% against 87 measurements, which misses our mark of 20%."}, {"for": ["Mg", "Al", "Si", "Ti", "Cr", "Mn", "Ni", "Cu", "Zn", "Ga", "Ge", "Zr", "Mo", "Ru", "Pd", "In", "Sn", "Ta", "Ir", "Pt", "Au"], "about": "Plane-wave PAW in the DFT code. Sites and paths were searched on a learned potential that was corrected to each member's first method, and were converged in every semilocal one, while any hybrid's values are single points. A barrier for hopping is the highest saddle on the lowest route that was found from the adatom's lowest site to a copy of it, less that site's energy. On flat faces, mostly of metals, r²SCAN+rVV10's barriers have a median error of 26% against 87 measurements, which misses our mark of 20%. No strained, capped, alloyed or partly covered metal was among them."}], "members": [{"member": "none", "r²SCAN+rVV10": 0.969, "PBEsol": 0.958, "RPBE": 0.92}, {"member": "Mg", "r²SCAN+rVV10": 2.746, "PBEsol": 2.817, "RPBE": 2.639}, {"member": "Al", "r²SCAN+rVV10": 1.799, "PBEsol": 1.851, "RPBE": 1.751}, {"member": "Si", "r²SCAN+rVV10": 1.438, "PBEsol": 1.381, "RPBE": 1.309}, {"member": "Ti", "r²SCAN+rVV10": 1.617, "PBEsol": 1.573, "RPBE": 1.561}, {"member": "Cr", "note": "Its own record lists a doubt.", "PBEsol": 1.559, "r²SCAN+rVV10": 1.378, "RPBE": 1.386}, {"member": "Mn", "PBEsol": 1.61, "r²SCAN+rVV10": 0.947, "RPBE": 1.234}, {"member": "Ni", "r²SCAN+rVV10": 1.564, "PBEsol": 1.539, "RPBE": 1.347}, {"member": "Cu", "r²SCAN+rVV10": 1.182, "PBEsol": 1.237, "RPBE": 1.286}, {"member": "Zn", "r²SCAN+rVV10": 1.851, "PBEsol": 1.854, "RPBE": 1.911}, {"member": "Ga", "r²SCAN+rVV10": 1.658, "PBEsol": 1.641, "RPBE": 1.648}, {"member": "Ge", "r²SCAN+rVV10": 1.085, "PBEsol": 1.05, "RPBE": 0.988}, {"member": "Zr", "r²SCAN+rVV10": 2.528, "PBEsol": 2.451, "RPBE": 2.352}, {"member": "Mo", "r²SCAN+rVV10": 0.952, "PBEsol": 0.943, "RPBE": 0.904}, {"member": "Ru", "r²SCAN+rVV10": 1.298, "PBEsol": 1.33, "RPBE": 1.187}, {"member": "Pd", "r²SCAN+rVV10": 1.441, "PBEsol": 1.447, "RPBE": 1.501}, {"member": "In", "note": "Its own record lists a doubt, and the adatom is only metastable on the surface. A rearranged structure has an adsorption energy of -8.36 eV in r²SCAN+rVV10.", "r²SCAN+rVV10": 2.668, "PBEsol": 2.661, "RPBE": 2.546}, {"member": "Sn", "r²SCAN+rVV10": 2.331, "PBEsol": 2.288, "RPBE": 2.168}, {"member": "Ta", "r²SCAN+rVV10": 1.61, "PBEsol": 1.582, "RPBE": 1.533}, {"member": "Ir", "r²SCAN+rVV10": 1.587, "PBEsol": 1.576, "RPBE": 1.455}, {"member": "Pt", "r²SCAN+rVV10": 1.386, "PBEsol": 1.445, "RPBE": 1.409}, {"member": "Au", "r²SCAN+rVV10": 1.743, "PBEsol": 1.723, "RPBE": 1.586}], "agreement": {"margin": 0.02, "all methods": {"on_each_member's_sign": {"agree": 22, "disagree": 0}, "on_each_pair's_order": {"agree": 199, "disagree": 22, "too_close_to_tell": 10}}, "PBEsol against r²SCAN+rVV10": {"on_each_member's_sign": {"agree": 22, "disagree": 0}, "on_each_pair's_order": {"agree": 204, "disagree": 15, "too_close_to_tell": 12}, "mean_difference": 0.0335, "mean_absolute_difference_as_percent_of_the_mean_size": 4.2, "mean_absolute_difference_in_changes_between_members_as_percent_of_their_mean_size": 19.4}, "RPBE against r²SCAN+rVV10": {"on_each_member's_sign": {"agree": 22, "disagree": 0}, "on_each_pair's_order": {"agree": 215, "disagree": 11, "too_close_to_tell": 5}, "mean_difference": -0.0526, "mean_absolute_difference_as_percent_of_the_mean_size": 6.3, "mean_absolute_difference_in_changes_between_members_as_percent_of_their_mean_size": 20.8}}}, {"quantity": "adsorption energy, in eV", "methods_and_checks": ["Plane-wave PAW in the DFT code. Sites and paths were searched on a learned potential that was corrected to each member's first method, and were converged in every semilocal one, while any hybrid's values are single points. An adsorption energy is from the clean slab and the free atom, and is negative where the atom binds. Against 26 measured adsorption energies of metal atoms, nearly all on metals, r²SCAN+rVV10's median error is 26% (0.53 eV; always guessing the measured median gives 15%), and it binds too strongly in 21. That misses our mark of 10%."], "members": [{"member": "none", "r²SCAN+rVV10": -6.984, "PBEsol": -7.724, "RPBE": -6.52}, {"member": "Mg", "r²SCAN+rVV10": -7.087, "PBEsol": -7.873, "RPBE": -6.659}, {"member": "Al", "r²SCAN+rVV10": -6.543, "PBEsol": -7.386, "RPBE": -6.143}, {"member": "Si", "r²SCAN+rVV10": -6.481, "PBEsol": -7.311, "RPBE": -6.069}, {"member": "Ti", "r²SCAN+rVV10": -6.904, "PBEsol": -7.643, "RPBE": -6.463}, {"member": "Cr", "note": "Its own record lists a doubt.", "PBEsol": -8.108, "r²SCAN+rVV10": -7.13, "RPBE": -6.749}, {"member": "Mn", "PBEsol": -8.058, "r²SCAN+rVV10": -6.707, "RPBE": -6.573}, {"member": "Ni", "r²SCAN+rVV10": -7.152, "PBEsol": -7.92, "RPBE": -6.565}, {"member": "Cu", "r²SCAN+rVV10": -6.848, "PBEsol": -7.662, "RPBE": -6.389}, {"member": "Zn", "r²SCAN+rVV10": -6.81, "PBEsol": -7.623, "RPBE": -6.393}, {"member": "Ga", "r²SCAN+rVV10": -6.335, "PBEsol": -7.184, "RPBE": -5.944}, {"member": "Ge", "r²SCAN+rVV10": -5.925, "PBEsol": -6.741, "RPBE": -5.476}, {"member": "Zr", "r²SCAN+rVV10": -6.898, "PBEsol": -7.643, "RPBE": -6.452}, {"member": "Mo", "r²SCAN+rVV10": -6.869, "PBEsol": -7.61, "RPBE": -6.407}, {"member": "Ru", "r²SCAN+rVV10": -6.852, "PBEsol": -7.672, "RPBE": -6.356}, {"member": "Pd", "r²SCAN+rVV10": -6.734, "PBEsol": -7.541, "RPBE": -6.302}, {"member": "Ag", "r²SCAN+rVV10": -6.932, "PBEsol": -7.73, "RPBE": -6.483}, {"member": "In", "note": "Its own record lists a doubt, and the adatom is only metastable on the surface. A rearranged structure has an adsorption energy of -8.36 eV in r²SCAN+rVV10.", "r²SCAN+rVV10": -6.405, "PBEsol": -7.247, "RPBE": -6.003}, {"member": "Sn", "r²SCAN+rVV10": -5.858, "PBEsol": -6.694, "RPBE": -5.482}, {"member": "Sb", "note": "Its own record lists a doubt, and the adatom is only metastable on the surface. A rearranged structure has an adsorption energy of -9.98 eV in r²SCAN+rVV10.", "r²SCAN+rVV10": -5.692, "PBEsol": -6.493, "RPBE": -5.345}, {"member": "Ta", "r²SCAN+rVV10": -6.952, "PBEsol": -7.693, "RPBE": -6.515}, {"member": "Ir", "r²SCAN+rVV10": -7.064, "PBEsol": -7.867, "RPBE": -6.557}, {"member": "Pt", "r²SCAN+rVV10": -6.972, "PBEsol": -7.811, "RPBE": -6.521}, {"member": "Au", "r²SCAN+rVV10": -6.813, "PBEsol": -7.636, "RPBE": -6.369}, {"member": "Pb", "note": "Its own record lists a doubt, and the adatom is only metastable on the surface. A rearranged structure has an adsorption energy of -9.14 eV in r²SCAN+rVV10.", "r²SCAN+rVV10": -5.858, "PBEsol": -6.68, "RPBE": -5.519}, {"member": "Bi", "note": "Its own record lists a doubt, and the adatom is only metastable on the surface. A rearranged structure has an adsorption energy of -9.71 eV in r²SCAN+rVV10.", "r²SCAN+rVV10": -5.587, "PBEsol": -6.448, "RPBE": -5.253}], "agreement": {"margin": 0.02, "all methods": {"on_each_member's_sign": {"agree": 26, "disagree": 0}, "on_each_pair's_order": {"agree": 278, "disagree": 25, "too_close_to_tell": 22}}, "PBEsol against r²SCAN+rVV10": {"on_each_member's_sign": {"agree": 26, "disagree": 0}, "on_each_pair's_order": {"agree": 288, "disagree": 20, "too_close_to_tell": 17}, "mean_difference": -0.831, "mean_absolute_difference_as_percent_of_the_mean_size": 12.5, "mean_absolute_difference_in_changes_between_members_as_percent_of_their_mean_size": 17.9}, "RPBE against r²SCAN+rVV10": {"on_each_member's_sign": {"agree": 26, "disagree": 0}, "on_each_pair's_order": {"agree": 290, "disagree": 16, "too_close_to_tell": 19}, "mean_difference": 0.419, "mean_absolute_difference_as_percent_of_the_mean_size": 6.3, "mean_absolute_difference_in_changes_between_members_as_percent_of_their_mean_size": 15.4}}}, {"quantity": "barrier for exchange with a surface atom, in eV", "methods_and_checks": ["Plane-wave PAW in the DFT code. Sites and paths were searched on a learned potential that was corrected to each member's first method, and were converged in every semilocal one, while any hybrid's values are single points. In an exchange the adatom takes a surface atom's place, and that atom becomes the adatom. On flat faces, mostly of metals, r²SCAN+rVV10's barriers have a median error of 26% against 87 measurements, which misses our mark of 20%. No strained, capped, alloyed or partly covered metal was among them."], "members": [{"member": "Mg", "r²SCAN+rVV10": 2.526, "PBEsol": 2.48}, {"member": "Si", "r²SCAN+rVV10": 0.566, "PBEsol": 0.586, "RPBE": 0.502}, {"member": "Mn", "PBEsol": 1.91, "r²SCAN+rVV10": 2.74, "RPBE": 2.274}, {"member": "Ni", "r²SCAN+rVV10": 1.634, "PBEsol": 1.458, "RPBE": 1.367}, {"member": "Cu", "r²SCAN+rVV10": 1.133, "PBEsol": 1.044}, {"member": "Ge", "r²SCAN+rVV10": 0.22, "PBEsol": 0.221, "RPBE": 0.185}, {"member": "Ag", "r²SCAN+rVV10": 1.894, "PBEsol": 1.951, "RPBE": 1.604}, {"member": "In", "note": "Its own record lists a doubt, and the adatom is only metastable on the surface. A rearranged structure has an adsorption energy of -8.36 eV in r²SCAN+rVV10.", "r²SCAN+rVV10": 2.592, "PBEsol": 2.575, "RPBE": 2.301}, {"member": "Sn", "r²SCAN+rVV10": 2.019, "PBEsol": 2.096, "RPBE": 1.816}, {"member": "Ir", "r²SCAN+rVV10": 1.988, "PBEsol": 1.862, "RPBE": 1.622}, {"member": "Pt", "r²SCAN+rVV10": 1.179, "PBEsol": 1.16, "RPBE": 0.963}], "agreement": {"margin": 0.02, "all methods": {"on_each_member's_sign": {"agree": 11, "disagree": 0}, "on_each_pair's_order": {"agree": 50, "disagree": 5}}, "PBEsol against r²SCAN+rVV10": {"on_each_member's_sign": {"agree": 11, "disagree": 0}, "on_each_pair's_order": {"agree": 50, "disagree": 5}, "mean_difference": -0.104, "mean_absolute_difference_as_percent_of_the_mean_size": 7.9, "mean_absolute_difference_in_changes_between_members_as_percent_of_their_mean_size": 22.7}, "RPBE against r²SCAN+rVV10": {"on_each_member's_sign": {"agree": 9, "disagree": 0}, "on_each_pair's_order": {"agree": 34, "disagree": 1, "too_close_to_tell": 1}, "mean_difference": -0.244, "mean_absolute_difference_as_percent_of_the_mean_size": 14.8, "mean_absolute_difference_in_changes_between_members_as_percent_of_their_mean_size": 15.8}}}]}